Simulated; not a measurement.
{"formula": "TlDySe2", "space_group": "R-3m", "property": "point defect", "of": {"defect": "Dy on Tl's site"}, "method": {"name": "HSE06 supercell at one k-point, with the atoms held where r²SCAN+rVV10 left them after a search in PBEsol, and corrected for its size, with the 4f electrons of Dy held in the core, as many as Dy³⁺ has, with a higher spin's energy counted from its closed shell's by a second code", "program": "VASP 6.6.1, with our DFT code for the band gap and the permittivities, our DFT code for the step to the valence-band top, our DFT code for the energy of a higher spin against its closed shell, and pydefect 0.10.1 for the correction", "known_error": "This sort of defect wasn't checked systematically, but donors' levels deeper than 0.1 eV were 0.3 eV from measured ones on average, and anion vacancies' 0.5 eV; any level at which the 4f shell of Dy gains or loses an electron is missing, and so is any charge that needs one. Any check of this hybrid's levels against measurement, here or in the notes, used r²SCAN's step from the supercell's highest filled level to the valence-band top. None was repeated with the hybrid's own step, which is used here. That step is calculated in our DFT code, and is taken to be the same in VASP. None of those checks against measurement had a state whose energy was counted from its closed shell's by a second code, as one is here."}, "notes": ["Charges from +2 to 0 were calculated, in a supercell of 48 atoms whose images lie 11.5 Å apart. There, at one mean-value k-point, away from Γ, VASP relaxed ten defect structures with PBEsol, and then, with r²SCAN+rVV10, the best at each charge that the defect held. A relaxation stops, often at its first step in the second functional, once it is predicted to gain under 4 meV more in the first or 8 meV in the second, and that gain is counted. One that runs out of steps may have up to 50 meV left. The size correction (after Kumagai and Oba) uses a static permittivity of 19 to 25 by axis.", "The remaining notes are on the crystal's structure and ground state.", "Dy is calculated as trivalent, with its 4f electrons held in the core, so their moment and levels are left out. Its PAW file is pslibrary's, regenerated with an added f projector that was set by agreement with VASP.", "The gap in r²SCAN+rVV10 is typically 20 to 30% too narrow, by our tests.", "The ground state's values with spin–orbit coupling are our DFT code's without it, plus the changes that VASP finds in r²SCAN, since our DFT code can't add it with our PAW files that hold 4f electrons in the core."], "caution": "Some of these results are doubtful; see the notes after them.", "structure": {"cell": {"a": 4.127, "c": 23.085}, "sites": [["Tl", "3a", 0, 0, 0], ["Dy", "3b", 0, 0, 0.5], ["Se", "6c", 0, 0, 0.2353]], "relaxed_in": "r²SCAN+rVV10", "starting_structure": "a calculated one from the Materials Project"}, "values": {"host_band_gap_eV": 1.7, "stable_charges": [2, 1, 0], "further_charges_may_be_stable": true, "transition_levels": [{"charges": "+2/+1", "above_valence_band_eV": null, "below_conduction_band_eV": null}, {"charges": "+1/0", "above_valence_band_eV": null, "below_conduction_band_eV": null}]}, "ground_state": {"method": "r²SCAN+rVV10", "program": "our DFT code", "energy_above_hull_meV_per_atom": 0, "magnetic_order_without_4f_moments": "none"}, "notes_on_the_results": {"notes": ["VASP then ran HSE06 on three of the defect's structures and on the perfect cell, with the atoms held. Those are the states that were stable in r²SCAN or might become so, and the hybrid hasn't tested any other charge. The valence-band top is the perfect cell's highest level, moved by HSE06's own step from its k-point to the true top, and the gap of 1.7 eV is HSE06's by our DFT code. These values leave out spin–orbit coupling, which narrows the ground state's gap by 0.09 eV. The 4f electrons of Dy are held in the core, so any band edge, level or trapping that they would bring is left out. The step from the perfect cell's highest filled level to the valence-band top is 0.71 eV, by two HSE06 runs in our DFT code on r²SCAN+rVV10's structures: the perfect supercell at its one k-point, and the crystal's own cell on a k-mesh. Having only one k-point shifts that level, usually downwards through the exact exchange, and counting the step from it cancels that error.", "A carrier is widely spread in the hybrid. In so small a cell its exchange with itself and the size correction then make its level too deep, so that isn't settled.", "As the Fermi level rises through the gap, the defect's charge goes from +2 to +1, then 0. (+2/+1) isn't settled, and came out 1.26 eV above the valence-band top and 0.44 eV below the conduction-band bottom. (+1/0) isn't settled, and came out 1.46 eV above the valence-band top and 0.24 eV below the conduction-band bottom. No negative state was found to be stable in the gap.", "Counting from the valence-band top, the study from r²SCAN+rVV10's energies, in the same gap, has (+2/+1) at 1.34 eV; (+1/0) at 1.51 eV.", "At a charge of +2, it has 6 Se at 2.99 Å, where Tl had 6 Se at 3.29 Å. At a charge of +1, with one unpaired electron, it has 6 Se at 2.99 to 3.02 Å, where Tl had 6 Se at 3.29 Å. At a charge of 0, with two unpaired electrons, it has 6 Se at 3.01 to 3.05 Å, where Tl had 6 Se at 3.29 Å.", "Where a closed shell's last filled and first empty orbitals lay close in energy and were at least partly localised, our DFT code relaxed it in r²SCAN+rVV10 both without spin and as a triplet. For the charge of 0, where they lay 0.08 eV apart, the triplet was then relaxed in VASP too, and there it lies 0.02 eV lower than the closed shell, and so takes its place. So the spin at 0 is unsure in r²SCAN+rVV10. Our DFT code then ran HSE06 on both spins, each held at its own structure in r²SCAN+rVV10. The higher spin's energy is VASP's for the closed shell plus our DFT code's difference, and its atoms' spins are our DFT code's, by Hirshfeld's partition. In HSE06 the triplet at 0 is 0.01 eV lower than the closed shell, and takes its place. That is too near for HSE06 to settle the spin. No state with opposed spins and no net moment was sought.", "At a charge of +1 and 0 a carrier has a wide orbital, which in so small a cell gains up to 0.10 eV too much by exchange with itself, so it may be bound that much less.", "No run was made at a negative charge, since the search stops where PBEsol shows no level of the defect's own for more electrons, so such a state isn't ruled out.", "Each charge's spin was chosen at a k-point that splits degenerate levels, and in PBEsol unless another came close there or a triplet was run as above, so a higher one may be the true one. Only the nearest neighbours are listed, so longer bonds may be left out."]}, "run_times": {"this_property": ["Our DFT code, r²SCAN single point, 2 runs (4 atoms): 5 s (100 k-points) and 6 s (392 k-points) on 4 vCPUs (AMD EPYC).", "Our DFT code, r²SCAN single point with band energies, 4 runs (4 atoms): from 5 s (100 k-points, bands at 26 k-points) to 7 s (196 k-points, bands at 4 k-points) on 4 vCPUs, summing to 23 s.", "Our DFT code, HSE06 single point with band energies (4 atoms, 196 k-points, bands at 3 k-points): 51 s on 16 vCPUs (Intel Xeon).", "Our DFT code, r²SCAN DFPT Γ-point phonons, permittivity and Born charges with their ground state (4 atoms, 196 k-points, 256-point k-mesh for the field's response in a reduced basis, 2,376-point k-mesh for the sum of the electric susceptibility): 2.6 min on 16 vCPUs (Intel Xeon).", "pydefect, finite-size charge corrections, 10 runs: 2 to 4 s each on 4 vCPUs, summing to 23 s.", "Our DFT code, r²SCAN+rVV10 relaxation of a supercell's atoms, to compare its spins, 2 runs (48 atoms, 1 k-point): 72 s (2 steps) and 7.3 min (spin-polarised, 3 steps) on 4 vCPUs (Intel Xeon).", "Our DFT code, HSE06 single point of a supercell, to compare its spins, 2 runs (48 atoms, 1 k-point): 3.0 min and 7.0 min (spin-polarised) on 4 vCPUs (Intel Xeon).", "Our DFT code, HSE06 single point of the perfect supercell for the step to the valence-band top (48 atoms, 1 k-point): 27 s on 16 vCPUs (Intel Xeon).", "Our DFT code, HSE06 single point with band edges for the step to the valence-band top (4 atoms, 196 k-points): 14 s on 16 vCPUs (Intel Xeon).", "Its runs, timed or not, include those on the perfect crystal, and the semilocal search for the defect's structures."]}}